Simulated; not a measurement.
{"formula": "Ti2N", "space_group": "P4_2/mnm", "property": "Bader charges", "method": {"name": "r²SCAN, with Bader's analysis of the density", "program": "our DFT code", "known_error": "In our tests on over 100 crystals, our DFT code's and VASP's mean charges of an element differed by 0.01 e in the median, and by about 0.3 e at most, in perchlorates, where our DFT code's match a calculation with all the electrons."}, "notes": ["A Bader charge is not an oxidation state: in a salt it's usually smaller, and in an alloy it also counts how the atoms share the space.", "Our own script averages the atoms' charges, and gives any maximum of the density on a bond between two like atoms of a non-metal or metalloid to those atoms.", "Electrons between the atoms, as in an electride, count as an atom's unless the density has a maximum there."], "values": {"mean_charges_e": {"Ti": 1.02, "N": -2.04}, "mean_basin_volumes_Å3": {"Ti": 12.5, "N": 11.9}}, "structure": {"cell": {"a": 4.936, "c": 3.022}, "sites": [["Ti", "4f", 0.2968, 0.2968, 0], ["N", "2a", 0, 0, 0]], "relaxed_in": "r²SCAN", "starting_structure": "a measured one from the Crystallography Open Database"}, "ground_state": {"method": "r²SCAN", "program": "our DFT code", "energy_above_hull_meV_per_atom": 0, "magnetic_order": "none"}, "run_times": {"this_property": ["Our DFT code, r²SCAN single point with Bader charges (6 atoms, 1,100 k-points): 11 s on 4 vCPUs (Intel Xeon)."]}}